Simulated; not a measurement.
{"formula": "LaFe2Al9", "space_group": "P6/mmm", "property": "Bader charges", "method": {"name": "r²SCAN, with Bader's analysis of the density", "program": "our DFT code", "known_error": "In our tests on over 100 crystals, our DFT code's and VASP's mean charges of an element differed by 0.01 e in the median, and by about 0.3 e at most, in perchlorates, where our DFT code's match a calculation with all the electrons."}, "notes": ["Sites are numbered by element in the order of the structure's list, and are given only where an element's atoms differ by 0.05 e or more.", "A Bader charge is not an oxidation state: in a salt it's usually smaller, and in an alloy it also counts how the atoms share the space.", "Our own script averages the atoms' charges, and gives any maximum of the density on a bond between two like atoms of a non-metal or metalloid to those atoms.", "Electrons between the atoms, as in an electride, count as an atom's unless the density has a maximum there.", "The remaining notes are on the crystal's structure and ground state.", "r²SCAN puts the magnetic metals Cr, Fe and Co too low in energy beside many of their compounds, so one that has been made can seem unstable, most of all where that element is among its competing phases.", "r²SCAN can give a metal moments that are too large, or that the real one lacks, and can choose the wrong order."], "structure": {"cell": {"a": 7.854, "c": 3.888}, "sites": [["La", "1a", 0, 0, 0], ["Fe", "2c", "1/3", "2/3", 0], ["Al", "3f", 0.5, 0, 0], ["Al", "6m", 0.2137, 0.4274, 0.5]], "relaxed_in": "r²SCAN", "starting_structure": "a calculated one from the Open Quantum Materials Database"}, "values": {"mean_charges_e": {"La": 1.46, "Fe": -5.17, "Al": 0.99}, "charges_of_unlike_sites_e": {"Al1": 1.55, "Al2": 0.7}, "mean_basin_volumes_Å3": {"La": 25.2, "Fe": 34.4, "Al": 12.6}}, "ground_state": {"method": "r²SCAN", "program": "our DFT code", "energy_above_hull_meV_per_atom": 33, "magnetic_order": "antiferromagnetic"}, "run_times": {"this_property": ["Our DFT code, r²SCAN single point with Bader charges (24 atoms, 7×7×7 k-mesh, spin-polarised): 33 s on 16 vCPUs (AMD EPYC)."]}}